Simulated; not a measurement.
{"formula": "Ra2GdNpO6", "space_group": "Fm-3m", "property": "Mössbauer parameters", "of": {"nucleus": "237Np"}, "method": {"name": "r²SCAN", "program": "dft", "known_error": "In our tests its isomer shifts missed 6 measured ones by 6 mm/s on average, of a range of 92."}, "notes": ["The parameters are for atoms at rest. They are calculated with harder PAW data than usual. Velocities are for the γ ray of 59.54 keV. They are calculated without the U, on the structure and in the magnetic order that r²SCAN+U gave. The coupling is eQVzz, for the ground level's tabulated quadrupole moment Q of +3886 mb (Stone, IAEA, INDC(NDS)-0833, 2021).", "The isomer shift is against NpAl₂, from the density at the nucleus by a straight line that is fitted to the measured shifts of 6 sites. So few sites, of which only one is in a metal, make the known error itself unsure. The one of Np(VI) was missed by 16 mm/s when it was left out of the fit. We haven't compared this nucleus's calculated couplings with measured ones.", "Spin–orbit coupling is left out, which can move the gradients at and beside Gd and Np. In our tests it moved some heavy elements' by next to nothing, and Bi's in Bi₂Se₃ by over half.", "The gradients are those of the magnetic state, whose order, uneven filling of the orbitals or slight distortion can give a site a gradient or an asymmetry that the structure's symmetry forbids.", "The remaining notes are on the crystal's structure and ground state.", "Nearly all the compounds of Ra from which the hull is built are copies of like elements' compounds, so a missing competing phase is likelier than usual.", "The ground state's moments on neptunium are the spins alone, without the orbital moments that spin–orbit coupling brings. The real moments on neptunium, and their order, may be quite different, or they may vanish.", "With spin–orbit coupling a gap in r²SCAN+U is usually too narrow, so it needn't be nearer the real one than the gap without.", "r²SCAN+U can choose the wrong magnetic order, or give one to a crystal that really has none."], "caution": "The crystal's structure or ground state is in some doubt; see the notes after the results.", "structure": {"cell": {"a": 8.851}, "sites": [["Ra", "8c", 0.25, 0.25, 0.25], ["Gd", "4a", 0, 0, 0], ["Np", "4b", 0.5, 0.5, 0.5], ["O", "24e", 0.2576, 0, 0]], "relaxed_in": "r²SCAN+U (U = 1 eV on Np)", "starting_structure": "a guess, made by putting other elements into another crystal's structure, with its cell estimated from like compounds, by learned potentials and a fit to DFT's volumes"}, "values": {"sites": {"Np": {"isomer_shift_mm_per_s": -40, "quadrupole_coupling_mm_per_s": null}}}, "ground_state": {"method": "r²SCAN+U", "program": "dft", "energy_above_hull_meV_per_atom": 0, "magnetic_order": "ferromagnetic", "kind_of_order_is_decided_in_this_method": false}, "notes_on_the_results": {"notes": ["At Np the calculation gives a quadrupole coupling eQVzz of +14.74 mm/s, from Vzz = +7.53 along ⟨111⟩ and η = 0, with Vzz in 10²¹ V/m².", "No quadrupole coupling is given as a value, since the f shell may be partly filled, and this calculation can't be relied on for which of its orbitals are filled.", "No hyperfine field is given, since at Np it usually comes mostly from the 5f electrons' orbital moment, which needs spin–orbit coupling.", "The structure's symmetry would allow no gradient at Np, but the ordered orbitals break that symmetry.", "The remaining notes are on the crystal's structure and ground state.", "The magnetic order is undecided, since the lowest states are too close to rank with confidence.", "The gap depends on the order: in r²SCAN+U and on the same k-points, another state, with opposed spins and no net moment, has a gap that is 0.21 eV wider.", "An order of the f orbitals strains the crystal by up to 0.3% and shifts atoms by up to 0.01 Å, which is averaged out in the structure that is given.", "The electrons with a U may settle in several states, and this is the lowest that a search found in this cell."]}, "run_times": {"this_property": ["r²SCAN single point, 2 runs (10 atoms, spin-polarised): 31 s (4×4×4 k-mesh) and 67 s (6×6×6 k-mesh) on 4 vCPUs (Intel Xeon).", "r²SCAN single point with electric field gradients (10 atoms, 6×6×6 k-mesh, spin-polarised, 800 eV cutoff): 2.5 min on 4 vCPUs (Intel Xeon).", "Together these used 16 vCPU-minutes."]}}